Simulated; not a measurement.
{"formula": "C12H38CuO14S8", "space_group": "P-1", "property": "electric field gradients and quadrupole couplings", "method": {"name": "r²SCAN+rVV10", "program": "dft", "known_error": "In our tests on 74 crystals, none a known magnet or with a U, 83 quadrupole couplings lay typically 10% from the measured ones, but small ones can be far off, and in four salts with nearly degenerate d orbitals Fe's Mössbauer splittings were mostly 1.6 to 3 times too large."}, "notes": ["The gradients are for atoms at rest. Vzz is the tensor's principal value of largest size. A coupling is the size of eQVzz/h, for the isotope's tabulated quadrupole moment Q (Stone, IAEA, INDC(NDS)-0833, 2021). A site's number counts its element's sites in the structure's order.", "The gradients are those of the magnetic state, whose order, uneven filling of the orbitals or slight distortion can give a site a gradient or an asymmetry that the structure's symmetry forbids. Where it makes a site's atoms differ, the largest is given. An NQR line leaves out the hyperfine field of that order, which would split it.", "Our tests had no ²H. Where water or a CH₃, NH₃ or NH₄ group turns, a measured coupling is an average, and can be far smaller.", "The remaining notes are on the crystal's structure and ground state.", "r²SCAN binds monovalent Cu in oxides too weakly against divalent Cu and the metal, by about 0.1 eV for each Cu atom in our test against measurement. So it makes Cu₂O unstable against CuO and Cu, though the real one is stable.", "Without a U, the gap in r²SCAN+rVV10 of a compound with moments on an open d shell can be several times too narrow.", "r²SCAN+rVV10 can choose the wrong magnetic order, or give one to a crystal that really has none."], "caution": "Some of these results are doubtful; see the notes after them.", "structure": {"cell": {"a": 8.022, "b": 9.366, "c": 9.328, "alpha": 97.19, "beta": 90.19, "gamma": 90.52}, "sites": [["Cu", "1a", 0, 0, 0], ["H", "2i", 0.0414, 0.7114, 0.5911], ["H", "2i", 0.0189, 0.3506, 0.2418], ["H", "2i", 0.0668, 0.782, 0.2991], ["H", "2i", 0.0605, 0.3611, 0.648], ["H", "2i", 0.0932, 0.6033, 0.2123], ["H", "2i", 0.0972, 0.0784, 0.5077], ["H", "2i", 0.1198, 0.5372, 0.9376], ["H", "2i", 0.1573, 0.379, 0.3932], ["H", "2i", 0.2952, 0.4933, 0.8208], ["H", "2i", 0.2673, 0.9768, 0.4207], ["H", "2i", 0.2989, 0.16, 0.4999], ["H", "2i", 0.301, 0.9892, 0.6946], ["H", "2i", 0.3057, 0.4663, 1.0068], ["H", "2i", 0.3458, 0.533, 0.5364], ["H", "2i", 0.4299, 0.7241, 0.0521], ["H", "2i", 0.4418, 0.8434, 0.6556], ["H", "2i", 0.4969, 0.9953, 0.7871], ["H", "2i", 0.4339, 0.148, 0.0189], ["H", "2i", 0.4777, 0.3194, 0.1229], ["C", "2i", -0.0035, 0.3195, 0.7372], ["C", "2i", 0.0624, 0.3079, 0.3383], ["C", "2i", 0.2105, 0.0825, 0.4441], ["C", "2i", 0.2245, 0.4647, 0.9128], ["C", "2i", 0.3968, 0.9258, 0.7391], ["C", "2i", 0.4733, 0.7667, 0.955], ["O", "2i", 0.018, 0.0403, 0.2153], ["O", "2i", 0.0534, 0.2482, 0.9978], ["O", "2i", 0.2395, 0.9604, 0.9879], ["O", "2i", 0.3189, 0.6266, 0.4985], ["O", "2i", 0.3911, 0.3813, 0.5823], ["O", "2i", 0.3893, 0.528, 0.2501], ["O", "2i", 0.4125, 0.7862, 0.3332], ["S", "2i", 0.1505, 0.2836, 0.8672], ["S", "2i", 0.1608, 0.142, 0.275], ["S", "2i", 0.2958, 0.8371, 0.8739], ["S", "2i", 0.4378, 0.6407, 0.3645]], "relaxed_in": "r²SCAN+rVV10", "starting_structure": "a measured one from the Crystallography Open Database"}, "values": {"sites": {"Cu": {"Vzz_1e21_V_per_m2": -18.7, "asymmetry": 0.2, "Vzz_axis": "at 88° to its shortest bond (to O)", "isotope": "63Cu", "quadrupole_coupling_size_MHz": 99.3, "highest_NQR_line_MHz": 50.0}, "H1": {"Vzz_1e21_V_per_m2": 2.72, "asymmetry": 0.03, "isotope": "2H", "quadrupole_coupling_size_MHz": 0.188, "highest_NQR_line_MHz": 0.142}, "H2": {"Vzz_1e21_V_per_m2": 2.78, "asymmetry": 0.03, "isotope": "2H", "quadrupole_coupling_size_MHz": 0.192, "highest_NQR_line_MHz": 0.146}, "H3": {"Vzz_1e21_V_per_m2": 2.8, "asymmetry": 0.02, "isotope": "2H", "quadrupole_coupling_size_MHz": 0.193, "highest_NQR_line_MHz": 0.146}, "H4": {"Vzz_1e21_V_per_m2": 2.81, "asymmetry": 0.02, "isotope": "2H", "quadrupole_coupling_size_MHz": 0.194, "highest_NQR_line_MHz": 0.147}, "H5": {"Vzz_1e21_V_per_m2": 2.73, "asymmetry": 0.02, "isotope": "2H", "quadrupole_coupling_size_MHz": 0.189, "highest_NQR_line_MHz": 0.143}, "H6": {"Vzz_1e21_V_per_m2": 2.81, "asymmetry": 0.03, "isotope": "2H", "quadrupole_coupling_size_MHz": 0.194, "highest_NQR_line_MHz": 0.147}, "H7": {"Vzz_1e21_V_per_m2": 2.68, "asymmetry": 0.02, "isotope": "2H", "quadrupole_coupling_size_MHz": 0.185, "highest_NQR_line_MHz": 0.14}, "H8": {"Vzz_1e21_V_per_m2": 2.76, "asymmetry": 0.04, "isotope": "2H", "quadrupole_coupling_size_MHz": 0.19, "highest_NQR_line_MHz": 0.145}, "H9": {"Vzz_1e21_V_per_m2": 2.75, "asymmetry": 0.04, "isotope": "2H", "quadrupole_coupling_size_MHz": 0.19, "highest_NQR_line_MHz": 0.144}, "H10": {"Vzz_1e21_V_per_m2": 2.6, "asymmetry": 0.04, "isotope": "2H", "quadrupole_coupling_size_MHz": 0.18, "highest_NQR_line_MHz": 0.137}, "H11": {"Vzz_1e21_V_per_m2": 2.62, "asymmetry": 0.04, "isotope": "2H", "quadrupole_coupling_size_MHz": 0.181, "highest_NQR_line_MHz": 0.138}, "H12": {"Vzz_1e21_V_per_m2": 2.82, "asymmetry": 0.03, "isotope": "2H", "quadrupole_coupling_size_MHz": 0.195, "highest_NQR_line_MHz": 0.148}, "H13": {"Vzz_1e21_V_per_m2": 2.72, "asymmetry": 0.05, "isotope": "2H", "quadrupole_coupling_size_MHz": 0.188, "highest_NQR_line_MHz": 0.143}, "H14": {"Vzz_1e21_V_per_m2": 2.42, "asymmetry": 0.18, "isotope": "2H", "quadrupole_coupling_size_MHz": 0.167, "highest_NQR_line_MHz": 0.133}, "H15": {"Vzz_1e21_V_per_m2": 2.7, "asymmetry": 0.05, "isotope": "2H", "quadrupole_coupling_size_MHz": 0.187, "highest_NQR_line_MHz": 0.142}, "H16": {"Vzz_1e21_V_per_m2": 2.76, "asymmetry": 0.04, "isotope": "2H", "quadrupole_coupling_size_MHz": 0.191, "highest_NQR_line_MHz": 0.145}, "H17": {"Vzz_1e21_V_per_m2": 2.76, "asymmetry": 0.03, "isotope": "2H", "quadrupole_coupling_size_MHz": 0.191, "highest_NQR_line_MHz": 0.145}, "H18": {"Vzz_1e21_V_per_m2": 2.64, "asymmetry": 0.04, "isotope": "2H", "quadrupole_coupling_size_MHz": 0.183, "highest_NQR_line_MHz": 0.139}, "H19": {"Vzz_1e21_V_per_m2": 2.62, "asymmetry": 0.05, "isotope": "2H", "quadrupole_coupling_size_MHz": 0.181, "highest_NQR_line_MHz": 0.138}, "C1": {"Vzz_1e21_V_per_m2": 2.06, "asymmetry": 0.18}, "C2": {"Vzz_1e21_V_per_m2": 2.42, "asymmetry": 0.13}, "C3": {"Vzz_1e21_V_per_m2": 2.48, "asymmetry": 0.2}, "C4": {"Vzz_1e21_V_per_m2": 2.22, "asymmetry": 0.06}, "C5": {"Vzz_1e21_V_per_m2": 2.34, "asymmetry": 0.11}, "C6": {"Vzz_1e21_V_per_m2": 2.53, "asymmetry": 0.11}, "O1": {"Vzz_1e21_V_per_m2": 16.6, "asymmetry": 0.27, "isotope": "17O", "quadrupole_coupling_size_MHz": 10.3, "highest_NQR_line_MHz": 3.04}, "O2": {"Vzz_1e21_V_per_m2": 16.5, "asymmetry": 0.2, "isotope": "17O", "quadrupole_coupling_size_MHz": 10.2, "highest_NQR_line_MHz": 3.05}, "O3": {"Vzz_1e21_V_per_m2": 16.5, "asymmetry": 0.3, "isotope": "17O", "quadrupole_coupling_size_MHz": 10.2, "highest_NQR_line_MHz": 3.02}, "O4": {"Vzz_1e21_V_per_m2": 14.1, "asymmetry": 0.94, "isotope": "17O", "quadrupole_coupling_size_MHz": 8.73, "highest_NQR_line_MHz": 2.33}, "O5": {"Vzz_1e21_V_per_m2": 13.4, "asymmetry": 0.17, "isotope": "17O", "quadrupole_coupling_size_MHz": 8.28, "highest_NQR_line_MHz": 2.47}, "O6": {"Vzz_1e21_V_per_m2": 12.7, "asymmetry": 0.13, "isotope": "17O", "quadrupole_coupling_size_MHz": 7.87, "highest_NQR_line_MHz": 2.35}, "O7": {"Vzz_1e21_V_per_m2": 12.6, "asymmetry": 0.12, "isotope": "17O", "quadrupole_coupling_size_MHz": 7.82, "highest_NQR_line_MHz": 2.34}, "S1": {"Vzz_1e21_V_per_m2": -20.1, "asymmetry": 0.33, "isotope": "33S", "quadrupole_coupling_size_MHz": 33.7, "highest_NQR_line_MHz": 17.2}, "S2": {"Vzz_1e21_V_per_m2": -21.4, "asymmetry": 0.44, "isotope": "33S", "quadrupole_coupling_size_MHz": 35.8, "highest_NQR_line_MHz": 18.5}, "S3": {"Vzz_1e21_V_per_m2": -21.3, "asymmetry": 0.46, "isotope": "33S", "quadrupole_coupling_size_MHz": 35.7, "highest_NQR_line_MHz": 18.4}, "S4": {"Vzz_1e21_V_per_m2": 5.68, "asymmetry": 0.49, "isotope": "33S", "quadrupole_coupling_size_MHz": 9.53, "highest_NQR_line_MHz": 4.95}}}, "ground_state": {"method": "r²SCAN+rVV10", "program": "dft", "energy_above_hull_meV_per_atom": 185, "magnetic_order": "ferromagnetic", "kind_of_order_is_decided_in_this_method": false}, "notes_on_the_results": {"notes": ["By Löwdin's projections, Cu's d orbitals hold 9.27 electrons, and dxy + dx²−y² − (dxz + dyz)/2 − dz² is −0.65, with z along the axis of Vzz. These counts move charge from anions to cations, so they compare only between sites with like neighbours, and to about 0.03 electron. A positive imbalance makes Vzz more positive, but uneven p orbitals, which aren't counted, often outweigh it.", "Where the asymmetry is near 1, Vzz's sign and axis say little.", "The remaining notes are on the crystal's structure and ground state.", "Its volume ends 6% smaller than in the measured structure from which it began. The calculation leaves out thermal and zero-point expansion.", "The magnetic order is undecided, since the lowest states are too close to rank with confidence. The spins lie 8.0 Å or more apart and hardly couple, so they would be paramagnetic at all but the lowest temperatures."]}, "run_times": {"this_property": ["r²SCAN+rVV10 single point with electric field gradients (73 atoms, 64 k-points, spin-polarised): 58 s on 16 vCPUs (AMD EPYC).", "r²SCAN+rVV10 single point (73 atoms, 64 k-points, spin-polarised): 74 s on 16 vCPUs (AMD EPYC).", "Together these used 35 vCPU-minutes."]}}